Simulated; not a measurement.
{"formula": "Y2ZnO4", "space_group": "C2/m", "property": "band gap under pressure", "method": {"name": "r²SCAN, from cells of slightly less and more volume with the shape and atoms relaxed, at 0 K", "program": "dft", "known_error": "In our tests of r²SCAN on nine mostly stiff crystals without moments, the gap's dE/d ln V was on average 1.0 eV from the measured one and its dE/dP 7 meV per GPa, though a soft crystal's error per GPa can be many times that."}, "notes": ["The remaining notes are on the crystal's structure and ground state.", "The gap in r²SCAN is typically 20 to 30% too narrow, by our tests."], "caution": "Some of these results are doubtful; see the notes after them.", "values": {"gap_slope_with_pressure_meV_per_GPa": null, "gap_slope_with_log_volume_eV": null, "least_direct_gap_slope_with_log_volume_eV": null, "hydrostatic_bulk_modulus_GPa": 123}, "structure": {"cell": {"a": 13.357, "b": 3.541, "c": 9.724, "beta": 121.08}, "sites": [["Y", "4i", 0.1132, 0, 0.4517], ["Y", "4i", 0.3433, 0, 0.1874], ["Zn", "4i", 0.349, 0, 0.7898], ["O", "4i", 0.0809, 0, 0.6544], ["O", "4i", 0.2548, 0, 0.3677], ["O", "4i", 0.298, 0, 0.9326], ["O", "4i", 0.4546, 0, 0.7211]], "relaxed_in": "r²SCAN", "starting_structure": "a guess, made by putting other elements into another crystal's structure, and relaxing or resizing it with learned potentials"}, "ground_state": {"method": "r²SCAN", "program": "dft", "energy_above_hull_meV_per_atom": 63, "band_gap_eV": 3.54, "magnetic_order": "none"}, "notes_on_the_results": {"notes": ["With 2% less and more volume (steps of 0.02 in ln V), and the shape and atoms relaxed, the pressure changes by +2.56 and −2.38 GPa, which is a bulk modulus of 123 GPa. Each 1% of volume changes a by 0.29%, b by 0.40% and c by 0.13%, and the angles too.", "The r²SCAN gap changes by +20 meV when squeezed and by −29 meV when stretched. Those make no single slope. The squeezed side alone gives a dE/d ln V of −1.00 eV and the stretched side −1.44, and neither counts as a result.", "The least direct gap changes by +20 meV when squeezed and by −29 meV when stretched. Those make no single slope. The squeezed side alone gives a dE/d ln V of −1.00 eV and the stretched side −1.44, and neither counts as a result."]}, "run_times": {"this_property": ["r²SCAN relaxation in a fixed cell, 7 runs (14 atoms, 225 k-points): from 12 s (3 steps) to 21 s (5 steps) on 16 vCPUs (AMD EPYC), summing to 1.9 min.", "r²SCAN single point with band energies, 3 runs (14 atoms, 54 k-points, bands at 61 k-points): 14 to 20 s each on 4 vCPUs (AMD EPYC), summing to 53 s.", "Together these used 34 vCPU-minutes."]}}